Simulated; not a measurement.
{"formula": "LiInWF6", "space_group": "C2/c", "property": "magnetic ordering temperature, exchange couplings and magnons", "method": {"name": "r²SCAN+U (U = 3 eV on W) fit to collinear orders' energies, with a classical Monte Carlo", "program": "The DFT code and UppASD 6.0.2", "known_error": "On oxides and fluorides with a U it was mostly too low, and came within a quarter of the measured ordering temperature for 7 of 9 in our first test but only 1 of 11 in a second, where it gave 0.1 to 2 times the measured one, and it was far too high for a ferromagnetic iodide."}, "notes": ["These values belong to the calculated collinear order, which may well not be the real one, and another order would have others.", "The couplings are from the energies of collinear orders, with the relaxed crystal held. 15 runs were made, in cells of up to 36 atoms. The k-meshes have 15 to 30 points.", "The Curie–Weiss temperature is much rougher than an ordering temperature, and can have the wrong sign where couplings compete.", "A coupling's neighbours are the number of such pairs that an atom of its first site has, on average.", "With the same couplings, quantum spins S would have mean-field and Curie–Weiss temperatures (S + 1)/S times as large as these classical ones.", "With a U the couplings and magnons may still be too strong. Classical spins order too low, which can hide that in the temperature.", "The values leave out spin–orbit coupling.", "The remaining notes are on the crystal's structure and ground state.", "The gap in r²SCAN+U may be too narrow, but a U on Mo or W can also open a gap in a crystal that is really a metal.", "The magnetic orders were compared without spin–orbit coupling, which is strong on W, and can change which is lowest.", "r²SCAN+U can choose the wrong magnetic order, or give one to a crystal that really has none.", "With a U, an order of the d orbitals can distort a crystal far more than it really does."], "caution": "Some of these results are doubtful; see the notes after them.", "structure": {"cell": {"a": 5.473, "b": 9.058, "c": 11.945, "beta": 90.77}, "sites": [["Li", "4e", 0, 0.3139, 0.25], ["In", "4a", 0, 0, 0], ["W", "4e", 0, 0.6567, 0.25], ["F", "8f", 0.1359, 0.49, 0.3374], ["F", "8f", 0.184, 0.204, 0.843], ["F", "8f", 0.1883, 0.1681, 0.3387]], "relaxed_in": "r²SCAN+U (U = 3 eV on W)", "starting_structure": "a calculated one from the Alexandria database"}, "values": {"curie_temperature_K": 0.64, "mean_field_temperature_K": 0.92, "curie_weiss_temperature_K": 0.92, "model_keeps_the_order": true, "magnon_bandwidth_meV": 0.38, "spin_wave_stiffness_meV_Å2": 1.0, "exchange_stiffness_pJ_per_m": 0.01, "mean_spins_with_what_they_induce_μB": {"W": 2.0}, "chief_couplings": [{"pair": "W–W", "distance_Å": 5.29, "neighbours": 4, "J_meV": 0.04}, {"pair": "W–W", "distance_Å": 5.47, "neighbours": 2, "J_meV": 0.03}, {"pair": "W–W", "distance_Å": 6.61, "neighbours": 2, "J_meV": 0.01}, {"pair": "W–W", "distance_Å": 6.75, "neighbours": 2, "J_meV": -0.01}, {"pair": "W–W", "distance_Å": 6.82, "neighbours": 2, "J_meV": 0.01}, {"pair": "W–W", "distance_Å": 8.53, "neighbours": 2, "J_meV": 0.0}]}, "ground_state": {"method": "r²SCAN+U", "program": "dft", "energy_above_hull_meV_per_atom": 121, "magnetic_order": "ferromagnetic", "kind_of_order_is_decided_in_this_method": false}, "notes_on_the_results": {"notes": ["Some of its fitted couplings may be false, so none of these values can be relied on.", "They are fitted to E = −Σ J e·e over pairs of unit vectors, so a positive J favours parallel spins. There are 6 couplings, out to 8.5 Å, which take in those of longer bonds. The fit misses the energies by 0.00 meV per spin, where those energies span 0.18 meV per spin.", "All of one atom's couplings add up to: W +0.24 meV.", "In the model this order is stable against every small turn, so no spiral, canting or other order lies lower.", "The magnons are from linear spin-wave theory without anisotropy. Their stiffness is the geometric mean of three principal values that run from 0.41 to 1.6 meV Å².", "The fit has strong couplings of opposite signs at about 6.8 Å. They may stand in for a longer bond that it lacks, in which case its ordering temperature and magnons may be far off.", "The remaining notes are on the crystal's structure and ground state.", "The crystal's relaxation began in space group P-31c with 18 atoms in the primitive cell, and didn't keep that symmetry.", "The lowest calculated mixture of competing phases rests on the fitted energy of W, with which that metal's compounds are usually off by 0.1 eV for each of its atoms, and seldom by over 0.3. Alloys and other metal-rich compounds of W are left out in r²SCAN+U, and one of them might lower the mixture.", "The magnetic order is undecided, since the lowest states are too close to rank with confidence.", "The gap depends on the order: in r²SCAN+U and on the same k-points, another state, with opposed spins and no net moment, has a gap that is 0.16 eV wider."]}, "run_times": {"this_property": ["r²SCAN+U single point, 2 runs (18 atoms, 30 k-points, spin-polarised): 36 to 57 s each on 4 vCPUs (Intel Xeon).", "r²SCAN+U single point, 13 runs (36 atoms, spin-polarised): from 7 s (16 k-points) to 31 s (20 k-points) on 16 vCPUs, summing to 4.1 min.", "UppASD, classical Heisenberg Monte Carlo temperature scan with the model's ground state and spin waves (2 spins and 14 couplings per cell, supercells of some thousands of spins): 18 s on 16 vCPUs (AMD EPYC).", "Together these used 77 vCPU-minutes."]}}